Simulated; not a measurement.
{"reaction": "[Fe(NH₃)(H₂O)₅]²⁺ + NH₃ ⇌ [Fe(NH₃)₂(H₂O)₄]²⁺ + H₂O", "what": "Binding of NH₃, to give Fe(II) with 2 × ammonia, at a net charge of +2", "ligand": {"name": "ammonia", "as_a_neutral_molecule": "NH₃", "SMILES_without_its_movable_protons,_and_with_its_donors_numbered": "[NH3:1]"}, "about": "An equilibrium in water at 25 °C and infinite dilution, of the sort that decides what wet etches, cleans and polishes dissolve and keep in solution. A complex here has one central atom, and is given in its lowest form found, with whatever number of bound waters that has. Ions and ligands are crossed to fill series, so many of these species would really precipitate, polymerise or react further, or form too slowly to be seen, and none of that is considered.", "series": ["Binding of NH₃, to give M(II) with 2 × ammonia, at a net charge of +2", "Binding of L, with a charge of 0, to give Fe(II) with 2 × L, at a net charge of +2", "Binding of NH₃, to give Fe(II) with n × ammonia, at a net charge of +2"], "method": {"solvent": "There are two models of the water, both inside a continuum. The fuller one gives each solute 12 explicit outer waters, beyond any that are bound to its centre. The other has no outer waters. The continuum has no hydrogen bonds, and hydrates small or highly charged ions too weakly, so without outer waters a reaction that neutralises charge is often too favourable by many powers of ten.", "structures": "The learned potential OrbMol-v2, with a cheap continuum and corrections from DFT, searched the number of bound waters, the donors, the protons' places, the shape and the conformation. The lowest forms were then relaxed in B3LYP-D4 by PySCF, in C-PCM water with SMD's radii, with def2-SVP on H to F, def2-TZVP on heavier atoms (less the main groups' f functions), and diffuse functions on N, chalcogens and halogens. They were ranked by their free energy in ωB97M-V, the main method, less 8 kJ/mol for each bound water, which is our estimate of its gain from outer waters. The lowest was given outer waters, as were any close second and any likely form with one or two more bound waters, which may last only among outer ones. The lowest of those was then taken, by that method and the potential's vibrations, or by DFT's own where those were in doubt. It's used in every method. The model with no outer waters uses the form from which that cluster was begun, which needn't be its own lowest. Except under its clusters, a species is described below as it is with no outer waters.", "outer_waters": "The learned potential searched about 250 arrangements of the outer waters on that form, and B3LYP-D4 relaxed the whole of the likeliest cluster in which the solute keeps its protons and ligands. Its vibrations are from one-sided differences of DFT's forces, less the potential's estimate of their anharmonic error. A solute X has the chemical potential of X(H₂O)₁₂, less that of (H₂O)₁₂ at a twelfth of the liquid's concentration. One minimum so stands for the liquid's many arrangements. Bound waters may come off as it relaxes, which leaves more than 12 outer ones, and those further ones are subtracted at water's own chemical potential. The solute's conformation isn't searched again among the waters, so it may keep an inner hydrogen bond that they would really open. A free ligand, or an ion with only water's ligands, usually has the mean of two or three independent searches. Any CCSD(T) value with outer waters is ωB97M-V's, plus what CCSD(T) changes in the reaction without them, in which each proton is for this counted as H₃O⁺ less H₂O. There is none if a species has another form among the waters.", "free_energies": "All methods share the terms for nuclear motion: a rigid rotor with B3LYP-D4's unscaled harmonic vibrations, from differences of its forces, with Grimme's free-rotor entropy for modes under about 100 cm⁻¹. Small imaginary wavenumbers, which waters' nearly free turns often give, count as real. The terms include the spin's multiplicity and the symmetry number, which for a complex and its clusters is that of its donors on the nearest ideal polyhedron, halved if it's chiral and its ligand isn't. A linear complex has the whole molecule's, if that is larger. Other forms, conformers and orbital degeneracy aren't counted. Solutes are at 1 mol/L, and water is the pure liquid.", "energies": "Final energies are single points by PySCF, in the def2-TZVPD basis with density fitting, in SMD's continuum of water at 25 °C, with SMD18's radii for Br and I and at least 2 Å for each metal. Elements past Kr have def2's scalar-relativistic core potentials, and there is no other relativity, no spin–orbit coupling and no counterpoise correction. The second continuum is C-PCM, with 1.2 times the van der Waals radii (1.32 Å for H, and at least 2.4 Å for metals) and no surface tensions. The values in a vacuum are on the same structures. There most ions with two or more negative charges don't bind their last electrons, which only the basis holds in. Open shells are unrestricted. Several fillings of the centre's open shell were tried where its levels lie close.", "water": "With outer waters, a water molecule's chemical potential is the step from (H₂O)₁₂ to (H₂O)₁₃, by the means of about 16 searches of each. Without them, it's that of one molecule in the continuum, at 55.34 mol/L.", "properties": "Charges, spins and Wiberg's bond orders are of ωB97M-V's orbitals in SMD, in intrinsic atomic orbitals that are built on the free atoms' Hartree–Fock orbitals. The frontier levels are that calculation's too, where the lowest empty one is often a diffuse state, and the dipole is about the centre of mass.", "tests": "Of 464 species that were searched again with twice the starts, 13 came out over 14 kJ/mol lower with outer waters, which is 2.5 powers of ten in a constant, and 13 as much higher. The largest fall was 25 kJ/mol. Of 925 searches of outer waters on ions that had several, 1 ended over 25 kJ/mol above their middle one, or the lower of two. Such a stray is left out, but wouldn't be noticed in a complex with a ligand, which nearly always has only one. In 189 reactions with no outer waters, ωB97M-V/def2-QZVPPD was 2.9 kJ/mol from the main method on average (4.2% of their free energies' mean size). In 189 reactions with no outer waters, ωB97M-V by Psi4 was 0.9 kJ/mol from the main method on average (1.3% of their free energies' mean size).", "runs": "The runs below include those on rival forms, whose warnings needn't apply to the forms that are used."}, "results": [{"model": "with 12 outer waters", "equation": "[Fe(NH₃)(H₂O)₅]²⁺ + NH₃ ⇌ [Fe(NH₃)₂(H₂O)₄]²⁺ + H₂O", "known_error": "Against 553 binding constants that were measured, or follow from measured constants, ωB97M-V's values with 12 outer waters were 2.5 powers of ten off on average (50% of their mean size), with a mean error of +1.8. The other methods' average misses were: PBE0-D3(BJ) 3.3, r²SCAN-D4 2.9, CCSD(T) 2.5 (on 131). Between like-charged cases that differ only in the ion or the ligand, the 2741 changes were off by 67% of their measured mean size, and 92% of the 1754 of a power of ten or more had the right sign. Within one oxidation state, the 2708 changes were off by 67% of their measured mean size, and 92% of the 1736 of a power of ten or more had the right sign. The check of ωB97M-V, whose marks were 2 powers of ten, 50% and 85%, was missed. For the 270 with a ligand that we class, like this one, as binding by one donor, the mean error was +0.3, with a standard deviation of 1.9. For the 78 with this case's charges, the mean error was +2.4, with a standard deviation of 1.8. For the 8 with this ion, the mean error was +4.6, with a standard deviation of 3.8. For the 23 with this ligand, the mean error was +1.3, with a standard deviation of 1.1.", "scatter": "Independent searches of one solute's outer waters scatter by about 6 kJ/mol, which here is a standard deviation of about 1.5 in the value.", "log₁₀ K of binding": {"ωB97M-V": 2.7, "PBE0-D3(BJ)": 2.3, "r²SCAN-D4": 2.1}, "agreement": "The 3 methods agree in sign, and span 0.6, or 22% of ωB97M-V's value. They share the structures and the model of the water, whose errors aren't in that spread."}, {"model": "with no outer waters", "equation": "[Fe(NH₃)(H₂O)₅]²⁺ + NH₃ ⇌ [Fe(NH₃)₂(H₂O)₄]²⁺ + H₂O", "known_error": "Against 553 binding constants that were measured, or follow from measured constants, ωB97M-V's values with no outer waters were 9.3 powers of ten off on average (185% of their mean size), with a mean error of +9.3. The other methods' average misses were: PBE0-D3(BJ) 10.0, r²SCAN-D4 10.1, LC-ωPBE-D3(BJ) 10.4, CCSD(T) 9.1 (on 188). Between like-charged cases that differ only in the ion or the ligand, the 2741 changes were off by 121% of their measured mean size, and 93% of the 1754 of a power of ten or more had the right sign. Within one oxidation state, the 2708 changes were off by 120% of their measured mean size, and 93% of the 1736 of a power of ten or more had the right sign. The check of ωB97M-V, whose marks were 2 powers of ten, 50% and 85%, was missed. For the 270 with a ligand that we class, like this one, as binding by one donor, the mean error was +6.9, with a standard deviation of 5.1. For the 78 with this case's charges, the mean error was +4.3, with a standard deviation of 3.5. For the 8 with this ion, the mean error was +8.9, with a standard deviation of 8.7. For the 23 with this ligand, the mean error was +3.0, with a standard deviation of 1.5.", "log₁₀ K of binding": {"ωB97M-V": 3.3, "PBE0-D3(BJ)": 3.9, "r²SCAN-D4": 3.4, "LC-ωPBE-D3(BJ)": 4.1}, "agreement": "The 4 methods agree in sign, and span 0.8, or 24% of ωB97M-V's value. They share the structures and the model of the water, whose errors aren't in that spread.", "in_another_continuum": {"ωB97M-V in C-PCM": 3.3}}], "free_energy's_parts_kJ_per_mol": {"ωB97M-V energy in a vacuum": -32.9, "ωB97M-V SMD solvation": 0.5, "B3LYP-D4 nuclear motion, with spin and symmetry": 13.8, "total with no outer waters": -18.7, "ωB97M-V change to the model with outer waters": 3.0, "total with 12 outer waters": -15.6}, "species": [{"species": "[Fe(NH₃)(H₂O)₅]²⁺", "spin": "quintet", "spins_tried": ["quintet"], "ωB97M-V_⟨S²⟩": 6.006, "coordination_number": 6, "shape": "octahedral", "opposite_each_other": ["H₂O and H₂O", "H₂O and H₂O", "H₂O and NH₃"], "bonds_to_the_centre": [{"donor": "NH₃", "B3LYP-D4_lengths_Å": [2.146], "ωB97M-V_bond_orders": [0.23]}, {"donor": "H₂O", "B3LYP-D4_lengths_Å": [2.165, 2.172, 2.178, 2.181, 2.183], "ωB97M-V_bond_orders": [0.15, 0.15, 0.15, 0.15, 0.15]}], "ωB97M-V_charges_e": {"Fe": 1.43, "NH₃": 0.14, "H₂O, on average": 0.09}, "ωB97M-V_spin_on_the_centre": 3.79, "most_positive_proton": {"on": "O", "ωB97M-V_charge_e": 0.434, "B3LYP-D4_bond_length_Å": 0.971}, "ωB97M-V_levels_eV": {"highest filled": -8.852, "lowest empty": 0.347}, "ωB97M-V_dipole_D": 2.15, "ωB97M-V_SMD_solvation_energy_kJ_per_mol": -866.8, "B3LYP-D4_zero_point_energy_kJ_per_mol": 416.2, "symmetry_number": 4, "searched": {"relaxations by the learned potential": 264, "constitutions ranked by DFT": 10, "forms that DFT began to relax": 6}, "other_forms": [{"form": "[Fe(NH₃)(H₂O)₄]²⁺", "spin": "quintet", "shape": "trigonal bipyramidal", "donors": {"NH₃": 1, "H₂O": 4}, "free_energy_above_it_with_no_outer_waters_kJ_per_mol": {"ωB97M-V": 13.5, "PBE0-D3(BJ)": 9.5, "r²SCAN-D4": 13.8, "LC-ωPBE-D3(BJ)": 7.8}}], "its_clusters_with_outer_waters": [{"hydrogen_bonds_given_to_the_outer_waters": 10, "hydrogen_bonds_taken_from_them": 3, "ωB97M-V_charge_on_them_e": 0.51, "B3LYP-D4_bonds_to_the_centre_Å": {"NH₃": [2.164], "H₂O": [2.155, 2.181, 2.185, 2.22, 2.236]}, "ωB97M-V_chemical_potential_less_that_with_no_outer_waters_kJ_per_mol": -12.3}]}, {"species": "NH₃", "spin": "singlet", "most_positive_proton": {"on": "N", "ωB97M-V_charge_e": 0.304, "B3LYP-D4_bond_length_Å": 1.023}, "ωB97M-V_most_negative_donor's_charge_e": -0.91, "ωB97M-V_levels_eV": {"highest filled": -10.225, "lowest empty": 1.528}, "ωB97M-V_dipole_D": 2.06, "ωB97M-V_SMD_solvation_energy_kJ_per_mol": -13.8, "B3LYP-D4_zero_point_energy_kJ_per_mol": 88.7, "symmetry_number": 3, "searched": {"relaxations by the learned potential": 88, "constitutions ranked by DFT": 1, "forms that DFT began to relax": 1}, "its_clusters_with_outer_waters": [{"hydrogen_bonds_given_to_the_outer_waters": 0, "hydrogen_bonds_taken_from_them": 1, "ωB97M-V_charge_on_them_e": -0.11, "ωB97M-V_chemical_potential_less_that_with_no_outer_waters_kJ_per_mol": 13.4}, {"hydrogen_bonds_given_to_the_outer_waters": 0, "hydrogen_bonds_taken_from_them": 1, "ωB97M-V_charge_on_them_e": -0.12, "ωB97M-V_chemical_potential_less_that_with_no_outer_waters_kJ_per_mol": 7.4}, {"hydrogen_bonds_given_to_the_outer_waters": 1, "hydrogen_bonds_taken_from_them": 1, "ωB97M-V_charge_on_them_e": -0.1, "ωB97M-V_chemical_potential_less_that_with_no_outer_waters_kJ_per_mol": 12.0}]}, {"species": "[Fe(NH₃)₂(H₂O)₄]²⁺", "spin": "quintet", "spins_tried": ["quintet"], "ωB97M-V_⟨S²⟩": 6.006, "coordination_number": 6, "shape": "octahedral", "opposite_each_other": ["H₂O and H₂O", "H₂O and H₂O", "NH₃ and NH₃"], "bonds_to_the_centre": [{"donor": "NH₃", "B3LYP-D4_lengths_Å": [2.158, 2.16], "ωB97M-V_bond_orders": [0.22, 0.22]}, {"donor": "H₂O", "B3LYP-D4_lengths_Å": [2.204, 2.205, 2.205, 2.208], "ωB97M-V_bond_orders": [0.14, 0.14, 0.14, 0.14]}], "ωB97M-V_charges_e": {"Fe": 1.42, "NH₃, on average": 0.13, "H₂O, on average": 0.08}, "ωB97M-V_spin_on_the_centre": 3.79, "most_positive_proton": {"on": "O", "ωB97M-V_charge_e": 0.432, "B3LYP-D4_bond_length_Å": 0.971}, "ωB97M-V_levels_eV": {"highest filled": -8.738, "lowest empty": 0.398}, "ωB97M-V_dipole_D": 3.23, "ωB97M-V_SMD_solvation_energy_kJ_per_mol": -849.3, "B3LYP-D4_zero_point_energy_kJ_per_mol": 451.1, "symmetry_number": 8, "searched": {"relaxations by the learned potential": 352, "constitutions ranked by DFT": 16, "forms that DFT began to relax": 10}, "other_forms": [{"form": "[Fe(NH₃)₂(H₂O)₃]²⁺", "spin": "quintet", "shape": "trigonal bipyramidal", "donors": {"NH₃": 2, "H₂O": 3}, "free_energy_above_it_with_no_outer_waters_kJ_per_mol": {"ωB97M-V": 8.9, "PBE0-D3(BJ)": 4.2, "r²SCAN-D4": 8.7, "LC-ωPBE-D3(BJ)": 2.1}}], "B3LYP-D4_harmonic_wavenumbers_cm⁻¹": "54 67 75 80 86 92 102 104 125 129 134 137 138 141 156 230 237 273 274 329 332 337 344 350 378 472 496 501 508 529 536 547 554 1191 1194 1580 1581 1581 1583 1584 1585 1585 1588 3451 3452 3562 3563 3564 3565 3757 3757 3757 3760 3831 3831 3834 3834", "B3LYP-D4_atoms_Å": "Fe 0.000 0.000 0.000; N 1.235 -0.029 -1.770; H 1.695 0.869 -1.943; H 0.705 -0.253 -2.616; H 1.979 -0.728 -1.697; N -1.226 0.020 1.778; H -0.689 0.216 2.627; H -1.706 -0.871 1.935; H -1.954 0.737 1.721; O 1.135 -1.704 0.825; O -1.136 1.700 -0.823; O -1.413 -1.372 -0.990; O 1.421 1.413 0.919; H 1.576 -1.563 1.679; H 0.652 -2.540 0.926; H -0.655 2.535 -0.941; H -1.604 1.556 -1.661; H -1.289 -2.322 -0.830; H -2.357 -1.210 -0.839; H 2.125 1.031 1.468; H 1.049 2.136 1.449", "its_clusters_with_outer_waters": [{"hydrogen_bonds_given_to_the_outer_waters": 8, "hydrogen_bonds_taken_from_them": 3, "ωB97M-V_charge_on_them_e": 0.38, "B3LYP-D4_bonds_to_the_centre_Å": {"NH₃": [2.17, 2.174], "H₂O": [2.188, 2.218, 2.221, 2.221]}, "ωB97M-V_chemical_potential_less_that_with_no_outer_waters_kJ_per_mol": -7.4}], "the_first_cluster's_B3LYP-D4_atoms_Å": "Fe 0.000 0.000 0.000; N 1.565 -0.053 -1.509; H 2.475 -0.098 -1.044; H 1.582 0.764 -2.123; H 1.495 -0.873 -2.115; N -1.451 0.039 1.612; H -1.022 0.326 2.494; H -1.874 -0.878 1.772; H -2.221 0.687 1.436; O 0.869 -1.837 0.812; O -0.855 1.788 -0.995; O -1.361 -1.310 -1.168; O 1.288 1.312 1.246; H 1.431 -1.812 1.620; H 0.201 -2.547 0.913; H -0.408 2.594 -0.648; H -0.752 1.791 -1.986; H -1.323 -2.203 -0.754; H -2.307 -1.023 -1.049; H 2.243 1.109 1.094; H 1.126 2.260 1.034; O 2.612 -1.435 2.875; H 2.174 -0.744 3.433; H 2.980 -2.094 3.483; O 3.739 0.190 0.923; H 4.554 0.625 1.213; H 3.522 -0.456 1.634; O -2.080 3.594 1.996; H -1.977 3.034 2.780; H -2.612 3.055 1.365; O -5.800 -0.983 -2.529; H -6.706 -0.793 -2.238; H -5.683 -0.439 -3.325; O -3.753 -2.555 1.293; H -3.851 -2.188 2.184; H -3.861 -1.787 0.679; O -3.354 2.101 -0.018; H -2.487 2.040 -0.498; H -3.903 2.710 -0.536; O -0.533 1.629 -3.652; H -1.250 2.016 -4.176; H -0.596 0.650 -3.801; O -1.317 -3.492 0.528; H -2.203 -3.235 0.894; H -1.371 -4.436 0.319; O 0.243 3.733 0.583; H 0.576 4.634 0.459; H -0.566 3.798 1.154; O 1.340 0.720 3.945; H 1.191 1.018 3.016; H 0.457 0.564 4.312; O -0.613 -1.091 -3.788; H -0.925 -1.259 -2.865; H -1.286 -1.483 -4.364; O -3.885 -0.567 -0.599; H -4.585 -0.665 -1.287; H -3.832 0.391 -0.378"}], "run_times": ["a search by a learned potential (OrbMol-v2, with a cheap continuum), with single points by B3LYP-D4 in C-PCM water in PySCF, 4 runs (3 to 24 atoms): 18 to 260 s each on 8 vCPUs (AMD EPYC, Intel Xeon).", "relaxation of the likeliest forms by B3LYP-D4 in C-PCM water, in PySCF, 3 runs (15 to 24 atoms): 126 to 1,499 s each on 8 vCPUs (AMD EPYC, Intel Xeon).", "a search by a learned potential (OrbMol-v2, with a cheap continuum), with single points and forces by B3LYP-D4 in C-PCM water in PySCF, 2 runs (23 to 24 atoms): 325 to 349 s each on 8 vCPUs (AMD EPYC).", "relaxation of the likeliest forms by B3LYP-D4 in C-PCM water, in PySCF, 2 runs (3 to 4 atoms): 17 to 23 s each on 4 vCPUs (AMD EPYC).", "vibrations by B3LYP-D4 in C-PCM water, in PySCF, 2 runs (3 to 4 atoms): 5 to 7 s each on 4 vCPUs (AMD EPYC).", "def2-TZVPD single points in PySCF, in four functionals in SMD water, and in ωB97M-V also in C-PCM and a vacuum, 10 runs (3 to 21 atoms): 11 to 518 s each on 4 vCPUs (AMD EPYC).", "vibrations by B3LYP-D4 in C-PCM water, in PySCF, 4 runs (17 to 21 atoms): 234 to 410 s each on 16 vCPUs (AMD EPYC, Intel Xeon).", "a search of outer waters by a learned potential (OrbMol-v2, with a cheap continuum), 5 runs (40 to 57 atoms): 514 to 1,087 s each on 32 vCPUs (AMD EPYC).", "relaxation with outer waters by B3LYP-D4 in C-PCM water, in PySCF, 5 runs (40 to 57 atoms): 252 to 1,463 s each on 16 vCPUs (AMD EPYC).", "vibrations with outer waters by B3LYP-D4 in C-PCM water, in PySCF, 9 runs (40 to 57 atoms): 763 to 2,431 s each on 32 vCPUs (AMD EPYC, Intel Xeon).", "def2-TZVPD single points in PySCF, in three functionals in SMD water, 2 runs (56 to 57 atoms): 1,434 to 1,746 s each on 16 vCPUs (AMD EPYC).", "def2-TZVPD single points in PySCF, in three functionals in SMD water, 3 runs (40 atoms): 663 to 699 s each on 8 vCPUs (AMD EPYC)."]}